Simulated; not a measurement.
{"formula": "FeCoRh6", "space_group": "P4/mmm", "property": "plasma frequency and Fermi velocity", "method": {"name": "r²SCAN", "program": "The DFT code and BoltzTraP2 26.3.1", "known_error": "In our tests on 28 metals, its plasma frequencies missed the measured ones by 13% in the median and were mostly too high, most of all in the magnets Fe and FeSn, at 1.7 and 2.6 times the measured."}, "notes": ["BoltzTraP2 interpolated the bands from 2916 irreducible k-points. The sums over the Fermi surface are at 300 K, without spin–orbit coupling. The plasma frequency is Drude's, unscreened. All electrons are taken to have one mean free path λ, which isn't calculated. Correlations that make electrons heavier are left out.", "These are the figures of the magnetic order that is given, and can change much with that order.", "The remaining notes are on the crystal's structure and ground state.", "r²SCAN puts the magnetic metals Cr, Fe and Co too low in energy beside many of their compounds, so one that has been made can seem unstable, most of all where that element is among its competing phases.", "r²SCAN can give a metal moments that are too large, or that the real one lacks, and can choose the wrong order."], "values": {"plasma_frequency_eV": 5.88, "rms_fermi_velocity_1e5_m_per_s": 4.7, "resistivity_times_mean_free_path_1e-16_ohm_m2": 7.4, "lowest_plasma_frequency_eV": 5.6, "highest_plasma_frequency_eV": 6.02, "resistivity_times_mean_free_path_along_best_axis_1e-16_ohm_m2": 7.13, "resistivity_times_mean_free_path_along_worst_axis_1e-16_ohm_m2": 7.99, "spin_polarisation_of_current_percent": 20}, "structure": {"cell": {"a": 3.768, "c": 7.544}, "sites": [["Fe", "1a", 0, 0, 0], ["Co", "1b", 0, 0, 0.5], ["Rh", "1c", 0.5, 0.5, 0], ["Rh", "1d", 0.5, 0.5, 0.5], ["Rh", "4i", 0, 0.5, 0.2527]], "relaxed_in": "r²SCAN", "starting_structure": "a calculated one from the Alexandria database"}, "ground_state": {"method": "r²SCAN", "program": "dft", "energy_above_hull_meV_per_atom": 29, "magnetic_order": "ferromagnetic"}, "notes_on_the_results": {"notes": ["The plasma frequency is 6.02 eV in the ab plane and 5.60 along c, with a root mean square of 5.88.", "The resistivity times λ is 7.13 × 10⁻¹⁶ Ω m² in the ab plane and 7.99 along c, with a harmonic mean of 7.40.", "The mean plasma frequency is 4.55 eV for the majority spin and 3.73 eV for the minority spin, which add in squares. In these sums the two spins have 0.33 and 0.47 states per eV and atom, with root-mean-square velocities of 5.70 and 3.88 × 10⁵ m/s. With one relaxation time, the current's spin polarisation is 20%, in favour of the majority spin."]}, "run_times": {"this_property": ["r²SCAN single point with band energies, 17 runs (8 atoms, 800 k-points, spin-polarised): from 18 s (bands at 192 k-points) to 60 s (bands at 320 k-points) on 16 vCPUs (Intel Xeon), summing to 9.7 min.", "BoltzTraP2, band interpolation and Boltzmann transport, 5 runs (8 atoms): from 8 s (25 bands, 75 irreducible k-points) to 93 s (26 bands, 2,916 irreducible k-points) on 4 vCPUs (Intel Xeon), summing to 2.6 min.", "Together these used 2.8 vCPU-hours."]}}